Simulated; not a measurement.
{"formula": "VHSe", "space_group": "P2_1/m", "property": "optical response and colour of a metal", "method": {"name": "r²SCAN+rVV10", "program": "dft", "known_error": "In our tests on 21 metals, its reflectance near 633 nm missed the measured one by 4 percentage points in the median, but by 19 to 28 in copper, TiN and AuAl₂, and in an earlier test by 38 in VN."}, "notes": ["The spectrum is that of independent particles, without local fields or spin–orbit coupling. The free electrons' damping isn't calculated, but taken as 0.1 eV. The transitions between bands are smeared by 0.1 eV, and their lifetimes, which would smooth peaks and dips, are left out.", "A reflectance is a flat surface's at normal incidence, and the colour is that of its mirror reflection in daylight. They and ε are means over polarisations. The film is free-standing and has that mean ε, and the sunlight is AM1.5G. The sphere is far smaller than the wavelength, and a value for a range is a mean over photon energy. The dip is the lowest clear local minimum from 390 to 750 nm, and its place is only rough.", "Local fields would change ε most for light polarised perpendicular to its layers."], "caution": "Some of these results are doubtful; see the notes after them.", "structure": {"cell": {"a": 4.549, "b": 3.061, "c": 6.289, "beta": 101.74}, "sites": [["V", "2e", 0.24, 0.25, 0.001], ["H", "2e", 0.6381, 0.25, 0.1285], ["Se", "2e", 0.8159, 0.25, 0.7064]], "relaxed_in": "r²SCAN+rVV10", "starting_structure": "a calculated one from the Alexandria database"}, "values": {"unscreened_plasma_energy_of_free_electrons_eV": null, "polarisation_of_plasmon_and_onset": "none, as they are those of the mean ε", "lowest_plasmon_eV": null, "interband_onset_eV": null, "reflectance_percent": {"450 nm": 42, "550 nm": 40, "633 nm": 34, "650 nm": 33}, "permittivity_at_633_nm": {"ε1": 10, "ε2": 7.3}, "dip_in_reflectance": {"wavelength_nm": 660, "reflectance_percent": 33}, "interband_ε2": {"0.5 eV": 27, "0.75 eV": 18, "1 eV": 20, "1.25 eV": 8.9, "1.5 eV": 8.5, "2 eV": 7.4, "3 eV": 11, "5 eV": 8.3}, "colour_CIELAB": {"L*": 68, "a*": -4, "b*": -3, "C*": 5}, "sunlight_absorbed_by_an_opaque_piece_percent": 60, "daylight_through_a_10_nm_film_percent": 36, "width_of_hyperbolic_range_eV": 0.0, "absorption_of_a_small_sphere_in_water_um2_per_um3": {"400 to 700 nm": 9.6, "700 to 1350 nm": 5.4}, "mean_interband_ε2_from_800_to_2500_nm": 16}, "ground_state": {"method": "r²SCAN+rVV10", "program": "dft", "energy_above_hull_meV_per_atom": 199, "magnetic_order": "none"}, "notes_on_the_results": {"notes": ["In this method it is a semimetal, whose few free carriers depend on how the Fermi level is smeared. Their plasma energy comes out about 0.9 eV (1.2 along b, 0.9 at 4° from a and 0.4 nearly perpendicular to the ab plane), which is too rough to count as a value, and the plasmon gets none either.", "Up to 8 eV, the mean ε₂ of the transitions between bands has local peaks of 15 at 2.7 eV, 12 at 4.6 eV and 6.3 at 7.4 eV. It is already over 1 at 0.3 eV, the lowest energy that is looked at, so no onset is given.", "At 633 nm, by axis, ε is 9.0 + 6.7i along b, 9.5 + 6.6i at 46° from c and 11 + 8.5i at 35° from a. Depending on the polarisation, the reflectance runs from 29 to 40%, a contrast of 12 points by the unrounded values.", "Between 0.5 and 5 eV, a small sphere of it in water absorbs with its most prominent peak at 1.44 eV, where its cross-section for each volume is 8.0 μm² per μm³ and ε is −1.6 + 7.6i for the polarisation that absorbs most. By 5 eV that cross-section has risen further, to 66. The sphere's plasmon needs ε₁ near −3.5 and a small ε₂.", "From 2.79 eV to 5.25 eV, ε₁ is negative for one polarisation and positive for another, and that is the widest of several such stretches. But to count as hyperbolic it has to be larger in size than ε₂ in both, and no such range is 0.05 eV wide. Within that stretch it comes nearest at 4.67 eV, where ε is −7.1 + 14i along b and 6.7 + 13i nearly perpendicular to the ab plane.", "The remaining notes are on the crystal's structure and ground state.", "The ground state's bands, in r²SCAN+rVV10, touch or overlap only slightly, and that functional can close a real gap."]}, "run_times": {"this_property": ["r²SCAN+rVV10 single point with independent-particle optics (6 atoms, 672 k-points, 336-point k-mesh for the optics, 68 bands, k·p interpolation between the k-points): 54 s on 4 vCPUs (Intel Xeon)."]}}